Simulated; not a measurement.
{"formula": "Tl2TeI6", "space_group": "P2_1/c", "property": "lattice thermal conductivity", "of": {"temperature_K": 300}, "method": {"name": "the phonons' Boltzmann equation with three-phonon, four-phonon and isotope scattering, and wave-like tunnelling between branches, on forces from r²SCAN+rVV10", "program": "The DFT code, phono3py 4.13 and FourPhonon 1.3, with our own scripts for the force constants", "known_error": "In our tests near 300 K, some in PBEsol, crystals that were too anharmonic for this method or had imaginary modes came out at 0.3 to 4 times the measured value."}, "notes": ["An element's sites are numbered in the order in which the structure lists them.", "Wavevectors q are in the reciprocal axes of the conventional cell.", "The vibrations are calculated without spin–orbit coupling, which can shift them with such heavy atoms.", "The remaining notes are on the crystal's structure and ground state.", "Without spin–orbit coupling, the gap in r²SCAN+rVV10 of a halide of Tl or Pb is typically about 10% too narrow.", "With spin–orbit coupling a gap in r²SCAN+rVV10 is usually too narrow, so it needn't be nearer the real one than the gap without."], "caution": "Some of these results are doubtful; see the notes after them.", "values": {"conductivity_W_per_m_K": null}, "structure": {"cell": {"a": 7.682, "b": 8.34, "c": 13.541, "beta": 123.75}, "sites": [["Tl", "4e", 0.2903, 0.096, 0.753], ["Te", "2a", 0, 0, 0], ["I", "4e", 0.1619, 0.0061, 0.2553], ["I", "4e", 0.2266, 0.6947, 0.0394], ["I", "4e", 0.3616, 0.1917, 0.0443]], "relaxed_in": "r²SCAN+rVV10", "starting_structure": "a measured one from the Crystallography Open Database"}, "ground_state": {"method": "r²SCAN+rVV10", "program": "dft", "energy_above_hull_meV_per_atom": 0, "magnetic_order": "none"}, "notes_on_the_results": {"notes": ["The conductivity isn't settled, since at 300 K the calculated widths of its phonons are on average 8.5% of their frequencies, and we trust this perturbation theory only up to 8%. The fitted force constants give no imaginary phonon.", "The solution itself came to 0.23 W/(m K), as a mean over directions. That and the figures below may be far off, and count as no values. In our tests, crystals that were too anharmonic mostly came out at 0.4 to 0.9 times their measured conductivities, but CuI at 4 times. The force constants were fitted to the forces in 78 randomly displaced supercells, with Born charges found by perturbation theory with r²SCAN.", "By direction, the solution came to 0.22 W/(m K) along a, 0.21 along b and 0.24 along c, and its principal values are 0.21, 0.21 and 0.28. The lowest lies 18° from a.", "The heat capacity is 1.02 MJ/(m³ K). In displacements as large as classical thermal motion's, the cubic forces are 25% of the harmonic ones. The strongest bonds set that figure, which says little of a loosely held atom. Over all the modes, most of which carry little heat, the phonons' widths are on average 8.5% of their frequencies. Four-phonon collisions make 20% of the scattering of those that carry the heat.", "Half of the heat is carried by phonons below 14 cm⁻¹, and nine tenths below 152, in a spectrum that reaches 168 and whose widest gap runs from 76 to 104. Half is carried by free paths of over 7.5 nm, in modes that hold 0.75% of the heat capacity. Half is carried by phonons that are faster than 1.0 km/s, and half by those that live longer than 7.5 ps. These medians follow whichever modes still carry the heat, so more scattering can raise them.", "By frequency, in steps of 20 cm⁻¹ from zero, the shares of the heat are 68, 10, 3, 2, 0, 0, 1 and 11%, with 4% above 160. By branch, counted from the lowest at each wavevector, the first 6 carry 22, 24, 22, 3, 2 and 1%, and the other 48 together 28%.", "These are the 8 modes with the largest shares of the heat on this mesh of 405 wavevectors, each with its number of equivalent wavevectors, its frequency, speed and lifetime, and their joint share: branch 3 at q = (0, 1/9, 0), ×2, 8 cm⁻¹, 1.8 km/s, 51 ps, 4.4%; branch 3 at q = (0, 0, 1/5), ×2, 12 cm⁻¹, 1.9 km/s, 18 ps, 2.5%; branch 2 at q = (1/9, 1/9, −1/5), ×4, 8 cm⁻¹, 1.4 km/s, 21 ps, 2.3%; branch 3 at q = (1/9, 1/9, 0), ×4, 15 cm⁻¹, 1.9 km/s, 10 ps, 2.3%; branch 2 at q = (0, 1/9, 0), ×2, 6 cm⁻¹, 1.3 km/s, 43 ps, 2.2%; branch 3 at q = (1/9, 1/9, −1/5), ×4, 14 cm⁻¹, 1.9 km/s, 11 ps, 2.2%; branch 3 at q = (1/9, 0, 0), ×2, 12 cm⁻¹, 2.0 km/s, 15 ps, 2.1%; branch 3 at q = (0, 1/9, 1/5), ×4, 16 cm⁻¹, 1.9 km/s, 9.5 ps, 2.0%. The modes nearest Γ also stand for the longer waves that the mesh misses, so their shares, and those of the lowest frequencies, depend on the mesh. The four-phonon rates are sampled at random, so the lifetime and share of a mode that is scattered mostly that way can be far off.", "It would be 17% higher without four-phonon scattering, 1% higher with one isotope of each element, and the same by relaxation times, which treat every collision as resisting the flow. Tunnelling between modes gives 35% of it, or 0.08 W/(m K), which is left out of the shares of the heat above. Our own correction for the longest sound waves, which phono3py's mesh samples poorly, gives 10% of the conductivity. In grains of 100 nm, whose walls scatter every phonon, it is 0.21 W/(m K), or 91% as much. That includes 0.08 W/(m K) of tunnelling, which was calculated again with the walls' scattering added to the modes' widths. Of the heat in those grains, tunnelling aside, half is carried below 15 cm⁻¹ and nine tenths below 154, and the lowest three branches carry 63%. With tunnelling, the conductivity within such a grain is 0.20 W/(m K) along a, 0.19 along b and 0.22 along c. Tunnelling isn't calculated again for the mean values without four-phonon scattering and with one isotope of each element, but is held at 0.08 W/(m K).", "By the fitted force constants, the lowest optical mode at Γ is 21 cm⁻¹, with 52% of its kinetic energy on Tl and 40% on I (19% on I2 and 14% on I3); and the lowest mode of the waves that double the cell, at q = (1/2, 0, 0), is 11 cm⁻¹, with 46% of its kinetic energy on I (25% on I1 and 11% on I3) and 46% on Tl. Under 40 cm⁻¹ the fit can be off by tens of cm⁻¹, and can hide a weak instability. A mode can be low because its atoms are heavy, so these shares needn't show which atom is held most loosely.", "At 300 K its phonons are strongly damped. Heat then also shifts their frequencies, which is left out, and can change the value by a third or more.", "A separate calculation of its harmonic spectrum, by frozen waves, found no imaginary mode at its own wavevectors.", "The remaining notes are on the crystal's structure and ground state.", "Only estimates put some other structures of this formula higher, so one may still be lower. They rest partly on a stored DFT result in the DFT code's r²SCAN+rVV10, and partly on a structure that a learned potential relaxed, and DFT didn't.", "The ground state's band edges weren't searched for again with spin–orbit coupling, so its gap with that may be too wide."]}, "run_times": {"this_property": ["Drawing of randomly displaced supercells: 2 s on 4 vCPUs (AMD EPYC).", "r²SCAN+rVV10 single point, 82 runs: from 10 s (54 atoms, 4 k-points) to 3.5 min (72 atoms, 4 k-points) on 16 vCPUs, summing to 62 min.", "r²SCAN DFPT permittivity and Born charges with their ground state (18 atoms, 24 k-points, further k-points of its own for the field's response): 72 s on 16 vCPUs (Intel Xeon).", "phono3py and FourPhonon, phonon Boltzmann transport with three-phonon scattering and randomly sampled four-phonon processes, after a fit of force constants to given forces (18 atoms, 405 three-phonon q-points): 5.2 min on 16 vCPUs (Intel Xeon).", "Together these used 18 vCPU-hours."]}}